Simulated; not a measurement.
{"formula": "Rb3Mn4F12", "space_group": "Im-3m", "property": "orbital make-up of the electronic states", "method": {"name": "r²SCAN+U (U = 1.7 eV on Mn), with Löwdin's projections of the states", "program": "our DFT code", "known_error": "In our tests on eleven compounds of Cr to Ni, VASP's U, which acts on other orbitals than our DFT code's, gave the d states 1 to 9 points more of the valence edge, in one made the lowest empty state another band's, and moved the d states' centre up by up to 0.4 eV and the anion's p down by up to 0.6 in the five where those were compared, while another choice of orbitals often changes a share by 10 to 60% of itself."}, "notes": ["Our DFT code projects the states on free atoms' orbitals, made orthogonal by Löwdin's method, and our own script averages over energy, so counts and shares are approximate.", "A shell's centre is the mean energy of the middle 80% of its filled states, over all its element's atoms, and its marks are the means around their 10% and 90% points. Its count includes its share of the bonds, so a formally empty shell has one too.", "What a shell has below the lowest energy that is counted, as in the 2s bands of N, O and F, is left out, so its count can be short.", "Energies are from the Fermi level, and states are counted down to −12 eV, or −17 for Rb 4p. A shell may have gaps between its marks, so its centre is a mean and needn't be a level. Weight in a distant band can pull a mark far out, and the centre too.", "The U lowers the filled states of the shell that it acts on and raises the empty ones, so these figures depend on its size.", "Densities of states are of both spins, and are converged to about 5%, except beside narrow peaks and in dips. Those at the Fermi level are averaged over about 0.1 eV, so beside a steep edge they take in its tail.", "The empty d shell of Rb isn't projected on, though those of Ca, Sr and Ba are. So the other atoms' figures take in part of that weight, and can read up to about a fifth higher than they would beside one of those three.", "The rest of the states lies in shells that aren't named, such as most elements' outer s, or in no orbital, as between the atoms. Most metals' empty p shells aren't projected on, so their neighbours' counts and shares take in part of that weight.", "These states are calculated without spin–orbit coupling, which would split Rb 4p.", "The remaining notes are on the crystal's structure and ground state.", "r²SCAN+U can choose the wrong magnetic order, or give one to a crystal that really has none."], "caution": "The crystal's structure or ground state is in some doubt; see the notes after the results.", "structure": {"cell": {"a": 8.307}, "sites": [["Rb", "6b", 0, 0.5, 0.5], ["Mn", "8c", 0.25, 0.25, 0.25], ["F", "24h", 0, 0.2552, 0.2552]], "relaxed_in": "r²SCAN+U (U = 1.7 eV on Mn)", "starting_structure": "a calculated one from the Alexandria database"}, "values": {"filled_shells": {"Rb 4p": {"electrons_per_atom": 6.0, "centre_eV": -9.69, "lower_mark_eV": -9.9, "upper_mark_eV": -9.0}, "Mn 3d": {"electrons_per_atom": 5.0, "centre_eV": -3.0, "lower_mark_eV": -5.9, "upper_mark_eV": -1.0}, "F 2p": {"electrons_per_atom": 5.8, "centre_eV": -4.61, "lower_mark_eV": -6.2, "upper_mark_eV": -3.3}}, "states_at_the_fermi_level_per_eV_per_atom": 0.15, "mean_states_per_eV_per_atom_in_ranges_from_the_fermi_level": {"−1.5 to 0 eV": 0.15, "−0.3 to 0 eV": 0.16, "0 to 0.3 eV": 0.16, "0 to 1.5 eV": 0.035}, "shares_at_the_fermi_level_percent": {"Mn 3d": 61, "F 2p": 37, "the rest": 2}, "states_at_the_fermi_level_per_eV_per_atom_of_its_element": {"Mn 3d": 0.45, "F 2p": 0.092}}, "ground_state": {"method": "r²SCAN+U", "program": "our DFT code", "energy_above_hull_meV_per_atom": 14, "magnetic_order": "ferromagnetic"}, "notes_on_the_results": {"notes": ["Within 1.5 eV of the Fermi level the density of states, per eV and atom and averaged over about 0.1 eV, is highest (0.17) at −0.65 eV. Within 1.5 eV of the Fermi level it is lowest (0.000) at the upper end of that range.", "The remaining notes are on the crystal's structure and ground state.", "The electrons with a U may settle in several states, and this is the lowest that a search found in this cell.", "The crystal comes out as a metal with its U, which suits insulators: a U favours moments, and an order of charges or orbitals that would open a gap can be missed."]}, "run_times": {"this_property": ["Our DFT code, r²SCAN+U single point with density of states (19 atoms, 6×6×6 k-mesh, 11×11×11 k-mesh for the density of states, spin-polarised): 54 s on 16 vCPUs (Intel Xeon)."]}}